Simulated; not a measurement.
{"formula": "ScZr5Ni6", "space_group": "Immm", "property": "orbital make-up of the electronic states", "method": {"name": "r²SCAN, with Löwdin's projections of the states", "program": "our DFT code", "known_error": "In our tests on 61 crystals, our DFT code and VASP agreed within 0.05 eV on a centre and 1 point on a share nine times in ten, but another choice of orbitals often changes a share by 10 to 60% of itself, and typically moves a centre by 0.1 eV, or by 0.3 for an early metal's d and 0.7 for a metal's p."}, "notes": ["Our DFT code projects the states on free atoms' orbitals, made orthogonal by Löwdin's method, and our own script averages over energy, so counts and shares are approximate.", "A shell's centre is the mean energy of the middle 80% of its filled states, over all its element's atoms, and its marks are the means around their 10% and 90% points. Its count includes its share of the bonds, so a formally empty shell has one too.", "Energies are from the Fermi level, and states are counted down to −12 eV, or −17 for Sc 3d and Zr 4d. A shell may have gaps between its marks, so its centre is a mean and needn't be a level. Weight in a distant band can pull a mark far out, and the centre too.", "Densities of states are of both spins, and are converged to about 5%, except beside narrow peaks and in dips. Those at the Fermi level are averaged over about 0.1 eV, so beside a steep edge they take in its tail.", "The rest of the states lies in shells that aren't named, such as most elements' outer s, or in no orbital, as between the atoms. Most metals' empty p shells aren't projected on, so their neighbours' counts and shares take in part of that weight.", "The d shell of Sc is wide enough to take in part of the neighbours' states, so its weight in the filled states and at the Fermi level can be too high.", "The remaining notes are on the crystal's structure and ground state.", "r²SCAN can give a metal moments that are too large, or that the real one lacks, and can choose the wrong order."], "values": {"filled_shells": {"Sc 3d": {"electrons_per_atom": 1.9, "centre_eV": -2.28, "lower_mark_eV": -4.0, "upper_mark_eV": -0.4}, "Zr 4d": {"electrons_per_atom": 3.2, "centre_eV": -2.35, "lower_mark_eV": -4.2, "upper_mark_eV": -0.3}, "Ni 3d": {"electrons_per_atom": 8.8, "centre_eV": -2.18, "lower_mark_eV": -3.2, "upper_mark_eV": -1.1}}, "states_at_the_fermi_level_per_eV_per_atom": 0.85, "mean_states_per_eV_per_atom_in_ranges_from_the_fermi_level": {"−1.5 to 0 eV": 0.83, "−0.3 to 0 eV": 0.92, "0 to 0.3 eV": 0.76, "0 to 1.5 eV": 0.85}, "shares_at_the_fermi_level_percent": {"Zr 4d": 46, "Ni 3d": 31, "Sc 3d": 6, "the rest": 18}, "states_at_the_fermi_level_per_eV_per_atom_of_its_element": {"Sc 3d": 0.57, "Zr 4d": 0.95, "Ni 3d": 0.52}}, "structure": {"cell": {"a": 4.458, "b": 6.571, "c": 13.249}, "sites": [["Sc", "2a", 0, 0, 0], ["Zr", "2d", 0.5, 0, 0.5], ["Zr", "4i", 0, 0, 0.347], ["Zr", "4j", 0.5, 0, 0.1722], ["Ni", "4h", 0, 0.2863, 0.5], ["Ni", "8l", 0, 0.2274, 0.1764]], "relaxed_in": "r²SCAN", "starting_structure": "a calculated one from the Alexandria database"}, "ground_state": {"method": "r²SCAN", "program": "our DFT code", "energy_above_hull_meV_per_atom": 112, "magnetic_order": "antiferromagnetic"}, "notes_on_the_results": {"notes": ["Within 1.5 eV of the Fermi level the density of states, per eV and atom and averaged over about 0.1 eV, is highest (1.31) at +0.60 eV. It stays above half of that from −1.08 to +1.23 eV. Within 1.5 eV of the Fermi level it is lowest (0.56) at +1.35 eV."]}, "run_times": {"this_property": ["Our DFT code, r²SCAN single point with density of states (24 atoms, 9×9×9 k-mesh, 16×16×16 k-mesh for the density of states, spin-polarised): 70 min on 16 vCPUs (Intel Xeon)."]}}